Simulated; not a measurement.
{"formula": "Ni2GaAl3", "space_group": "P-4m2", "property": "Bader charges", "method": {"name": "r²SCAN, with Bader's analysis of the density", "program": "our DFT code", "known_error": "In our tests on over 100 crystals, our DFT code's and VASP's mean charges of an element differed by 0.01 e in the median, and by about 0.3 e at most, in perchlorates, where our DFT code's match a calculation with all the electrons."}, "notes": ["A Bader charge is not an oxidation state: in a salt it's usually smaller, and in an alloy it also counts how the atoms share the space.", "Our own script averages the atoms' charges, and gives any maximum of the density on a bond between two like atoms of a non-metal or metalloid to those atoms.", "Electrons between the atoms, as in an electride, count as an atom's unless the density has a maximum there."], "structure": {"cell": {"a": 3.98, "c": 5.633}, "sites": [["Ni", "2g", 0, 0.5, 0.2509], ["Ga", "1a", 0, 0, 0], ["Al", "1b", 0.5, 0.5, 0], ["Al", "1c", 0.5, 0.5, 0.5], ["Al", "1d", 0, 0, 0.5]], "relaxed_in": "r²SCAN", "starting_structure": "a calculated one from the Open Quantum Materials Database"}, "values": {"mean_charges_e": {"Ni": -2.56, "Ga": 0.03, "Al": 1.7}, "mean_basin_volumes_Å3": {"Ni": 24.2, "Ga": 16.5, "Al": 8.1}}, "ground_state": {"method": "r²SCAN", "program": "our DFT code", "energy_above_hull_meV_per_atom": 110, "magnetic_order": "none"}, "run_times": {"this_property": ["Our DFT code, r²SCAN single point with Bader charges (6 atoms, 972 k-points): 31 s on 4 vCPUs (Intel Xeon)."]}}